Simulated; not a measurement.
{"formula": "C24H34CoN2O10", "space_group": "P-1", "property": "electric field gradients and quadrupole couplings", "method": {"name": "r²SCAN+rVV10", "program": "dft", "known_error": "In our tests on 74 crystals, none a known magnet or with a U, 83 quadrupole couplings lay typically 10% from the measured ones, but small ones can be far off, and in four salts with nearly degenerate d orbitals Fe's Mössbauer splittings were mostly 1.6 to 3 times too large."}, "notes": ["The gradients are for atoms at rest. Vzz is the tensor's principal value of largest size. A coupling is the size of eQVzz/h, for the isotope's tabulated quadrupole moment Q (Stone, IAEA, INDC(NDS)-0833, 2021). A site's number counts its element's sites in the structure's order.", "The gradients are those of the magnetic state, whose order, uneven filling of the orbitals or slight distortion can give a site a gradient or an asymmetry that the structure's symmetry forbids. Where it makes a site's atoms differ, the largest is given. An NQR line leaves out the hyperfine field of that order, which would split it.", "Our tests had no ²H, and no ¹⁴N in a molecule. Where water or a CH₃, NH₃ or NH₄ group turns, a measured coupling is an average, and can be far smaller.", "The remaining notes are on the crystal's structure and ground state.", "Without a U, the gap in r²SCAN+rVV10 of a compound with moments on an open d shell can be several times too narrow.", "r²SCAN+rVV10 can choose the wrong magnetic order, or give one to a crystal that really has none."], "caution": "Some of these results are doubtful; see the notes after them.", "structure": {"cell": {"a": 8.416, "b": 8.574, "c": 9.541, "alpha": 83.43, "beta": 63.4, "gamma": 75.63}, "sites": [["N", "2i", 0.0075, 0.1475, 0.1587], ["H", "2i", -0.0009, 0.2205, 0.8105], ["H", "2i", 0.0502, 0.4628, 0.7719], ["H", "2i", 0.089, 0.6423, 0.9343], ["H", "2i", 0.1025, 0.9528, 0.2697], ["H", "2i", 0.1869, 0.5125, 0.3696], ["H", "2i", 0.1559, 0.1124, 0.4367], ["H", "2i", 0.1471, 0.3633, 0.5177], ["H", "2i", 0.1882, 0.0914, 0.7206], ["H", "2i", 0.2954, 0.3676, 0.8962], ["H", "2i", 0.3262, 0.8277, 0.3105], ["H", "2i", 0.3521, 0.3263, 0.6148], ["H", "2i", 0.3951, 0.8247, 0.7671], ["H", "2i", 0.4126, 0.3662, 0.0894], ["H", "2i", 0.4297, 0.1674, 0.0479], ["H", "2i", 0.469, 0.1049, 0.7681], ["H", "2i", 0.4431, 0.6113, 0.4578], ["H", "2i", 0.4935, 0.4455, 0.8099], ["Co", "1a", 0, 0, 0], ["C", "2i", 0.0151, 0.592, 0.7576], ["C", "2i", 0.0361, 0.6915, 0.8496], ["C", "2i", 0.0559, 0.3405, 0.3485], ["C", "2i", 0.0716, 0.083, 0.2629], ["C", "2i", 0.0878, 0.4422, 0.4469], ["C", "2i", 0.0982, 0.1733, 0.3584], ["C", "2i", 0.3168, 0.7626, 0.0412], ["C", "2i", 0.4205, 0.8267, 0.5544], ["C", "2i", 0.4433, 0.3354, 0.8563], ["C", "2i", 0.4727, 0.7886, 0.2745], ["C", "2i", 0.4972, 0.2826, 0.5842], ["C", "2i", 0.4826, 0.2752, 0.9965], ["O", "2i", 0.1135, 0.1572, 0.8156], ["O", "2i", 0.2102, 0.6948, 0.1549], ["O", "2i", 0.2657, 0.8653, 0.9521], ["O", "2i", 0.3171, 0.9581, 0.5645], ["O", "2i", 0.4687, 0.7629, 0.6661]], "relaxed_in": "r²SCAN+rVV10", "starting_structure": "a measured one from the Crystallography Open Database"}, "values": {"sites": {"N": {"Vzz_1e21_V_per_m2": -6.94, "asymmetry": 0.15, "isotope": "14N", "quadrupole_coupling_size_MHz": 3.43, "highest_NQR_line_MHz": 2.7}, "H1": {"Vzz_1e21_V_per_m2": 2.65, "asymmetry": 0.09, "isotope": "2H", "quadrupole_coupling_size_MHz": 0.183, "highest_NQR_line_MHz": 0.142}, "H2": {"Vzz_1e21_V_per_m2": 2.86, "asymmetry": 0.07, "isotope": "2H", "quadrupole_coupling_size_MHz": 0.197, "highest_NQR_line_MHz": 0.151}, "H3": {"Vzz_1e21_V_per_m2": 2.79, "asymmetry": 0.08, "isotope": "2H", "quadrupole_coupling_size_MHz": 0.193, "highest_NQR_line_MHz": 0.148}, "H4": {"Vzz_1e21_V_per_m2": 2.79, "asymmetry": 0.08, "isotope": "2H", "quadrupole_coupling_size_MHz": 0.193, "highest_NQR_line_MHz": 0.148}, "H5": {"Vzz_1e21_V_per_m2": 2.64, "asymmetry": 0.03, "isotope": "2H", "quadrupole_coupling_size_MHz": 0.182, "highest_NQR_line_MHz": 0.138}, "H6": {"Vzz_1e21_V_per_m2": 2.74, "asymmetry": 0.07, "isotope": "2H", "quadrupole_coupling_size_MHz": 0.189, "highest_NQR_line_MHz": 0.145}, "H7": {"Vzz_1e21_V_per_m2": 2.77, "asymmetry": 0.05, "isotope": "2H", "quadrupole_coupling_size_MHz": 0.191, "highest_NQR_line_MHz": 0.146}, "H8": {"Vzz_1e21_V_per_m2": 3.3, "asymmetry": 0.09, "isotope": "2H", "quadrupole_coupling_size_MHz": 0.228, "highest_NQR_line_MHz": 0.176}, "H9": {"Vzz_1e21_V_per_m2": 2.75, "asymmetry": 0.03, "isotope": "2H", "quadrupole_coupling_size_MHz": 0.19, "highest_NQR_line_MHz": 0.144}, "H10": {"Vzz_1e21_V_per_m2": 2.8, "asymmetry": 0.04, "isotope": "2H", "quadrupole_coupling_size_MHz": 0.194, "highest_NQR_line_MHz": 0.147}, "H11": {"Vzz_1e21_V_per_m2": 2.76, "asymmetry": 0.04, "isotope": "2H", "quadrupole_coupling_size_MHz": 0.191, "highest_NQR_line_MHz": 0.145}, "H12": {"Vzz_1e21_V_per_m2": 2.54, "asymmetry": 0.15, "isotope": "2H", "quadrupole_coupling_size_MHz": 0.175, "highest_NQR_line_MHz": 0.138}, "H13": {"Vzz_1e21_V_per_m2": 2.69, "asymmetry": 0.02, "isotope": "2H", "quadrupole_coupling_size_MHz": 0.186, "highest_NQR_line_MHz": 0.141}, "H14": {"Vzz_1e21_V_per_m2": 2.73, "asymmetry": 0.03, "isotope": "2H", "quadrupole_coupling_size_MHz": 0.189, "highest_NQR_line_MHz": 0.143}, "H15": {"Vzz_1e21_V_per_m2": 2.72, "asymmetry": 0.03, "isotope": "2H", "quadrupole_coupling_size_MHz": 0.188, "highest_NQR_line_MHz": 0.142}, "H16": {"Vzz_1e21_V_per_m2": 2.7, "asymmetry": 0.03, "isotope": "2H", "quadrupole_coupling_size_MHz": 0.187, "highest_NQR_line_MHz": 0.142}, "H17": {"Vzz_1e21_V_per_m2": 2.72, "asymmetry": 0.05, "isotope": "2H", "quadrupole_coupling_size_MHz": 0.188, "highest_NQR_line_MHz": 0.143}, "Co": {"Vzz_1e21_V_per_m2": 12.1, "asymmetry": 0.68, "Vzz_axis": "at 50° to its shortest bond (to O)", "isotope": "59Co", "quadrupole_coupling_size_MHz": 123, "highest_NQR_line_MHz": 25.0}, "C1": {"Vzz_1e21_V_per_m2": 2.74, "asymmetry": 0.04}, "C2": {"Vzz_1e21_V_per_m2": 2.95, "asymmetry": 0.76}, "C3": {"Vzz_1e21_V_per_m2": 3.99, "asymmetry": 0.16}, "C4": {"Vzz_1e21_V_per_m2": 3.08, "asymmetry": 0.76}, "C5": {"Vzz_1e21_V_per_m2": -1.02, "asymmetry": 0.66}, "C6": {"Vzz_1e21_V_per_m2": 2.94, "asymmetry": 0.05}, "C7": {"Vzz_1e21_V_per_m2": 4.11, "asymmetry": 0.51}, "C8": {"Vzz_1e21_V_per_m2": 4.06, "asymmetry": 0.85}, "C9": {"Vzz_1e21_V_per_m2": -0.67, "asymmetry": 0.76}, "C10": {"Vzz_1e21_V_per_m2": -0.7, "asymmetry": 0.95}, "C11": {"Vzz_1e21_V_per_m2": 0.71, "asymmetry": 0.36}, "C12": {"Vzz_1e21_V_per_m2": 0.69, "asymmetry": 0.41}, "O1": {"Vzz_1e21_V_per_m2": 10.5, "asymmetry": 0.97, "isotope": "17O", "quadrupole_coupling_size_MHz": 6.49, "highest_NQR_line_MHz": 1.72}, "O2": {"Vzz_1e21_V_per_m2": -12.9, "asymmetry": 0.4, "isotope": "17O", "quadrupole_coupling_size_MHz": 7.97, "highest_NQR_line_MHz": 2.32}, "O3": {"Vzz_1e21_V_per_m2": -11.1, "asymmetry": 0.93, "isotope": "17O", "quadrupole_coupling_size_MHz": 6.85, "highest_NQR_line_MHz": 1.83}, "O4": {"Vzz_1e21_V_per_m2": -13.8, "asymmetry": 0.25, "isotope": "17O", "quadrupole_coupling_size_MHz": 8.55, "highest_NQR_line_MHz": 2.53}, "O5": {"Vzz_1e21_V_per_m2": 12.8, "asymmetry": 0.28, "isotope": "17O", "quadrupole_coupling_size_MHz": 7.92, "highest_NQR_line_MHz": 2.34}}}, "ground_state": {"method": "r²SCAN+rVV10", "program": "dft", "energy_above_hull_meV_per_atom": 116, "magnetic_order": "ferromagnetic", "kind_of_order_is_decided_in_this_method": false}, "notes_on_the_results": {"notes": ["By Löwdin's projections, Co's d orbitals hold 7.27 electrons, and dxy + dx²−y² − (dxz + dyz)/2 − dz² is +0.42, with z along the axis of Vzz. These counts move charge from anions to cations, so they compare only between sites with like neighbours, and to about 0.03 electron. A positive imbalance makes Vzz more positive, but uneven p orbitals, which aren't counted, often outweigh it.", "Where the asymmetry is near 1, Vzz's sign and axis say little.", "The remaining notes are on the crystal's structure and ground state.", "Its volume ends 8% smaller than in the measured structure from which it began. The calculation leaves out thermal and zero-point expansion.", "The magnetic order is undecided, since the lowest states are too close to rank with confidence. The spins lie 8.4 Å or more apart and hardly couple, so they would be paramagnetic at all but the lowest temperatures."]}, "run_times": {"this_property": ["r²SCAN+rVV10 single point with electric field gradients (71 atoms, 80 k-points, spin-polarised): 3.1 min on 16 vCPUs (AMD EPYC).", "r²SCAN+rVV10 single point (71 atoms, 80 k-points, spin-polarised): 3.5 min on 16 vCPUs (AMD EPYC).", "Together these used 1.8 vCPU-hours."]}}